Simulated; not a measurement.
{"formula": "K2ZrV2O8", "space_group": "P-3", "property": "electric field gradients and quadrupole couplings", "method": {"name": "r²SCAN", "program": "dft", "known_error": "In our tests on 74 crystals, 83 quadrupole couplings of various elements lay typically 10% from the measured ones, and within 25% four times in five, though small ones can be far off."}, "notes": ["The gradients are for atoms at rest. Vzz is the tensor's principal value of largest size. A coupling is the size of eQVzz/h, for the isotope's tabulated quadrupole moment Q (Stone, IAEA, INDC(NDS)-0833, 2021). A site's number counts its element's sites in the structure's order.", "The remaining notes are on the crystal's structure and ground state.", "In a chromate or an alkali metal's vanadate, the gap in r²SCAN can be too wide, as four were by 15 to 23% in our tests."], "caution": "Some of these results are doubtful; see the notes after them.", "values": {"sites": {"K": {"Vzz_1e21_V_per_m2": -2.65, "asymmetry": 0.0, "isotope": "39K", "quadrupole_coupling_size_MHz": 3.87, "highest_NQR_line_MHz": 1.93}, "Zr": {"Vzz_1e21_V_per_m2": -0.73, "asymmetry": 0.0, "isotope": "91Zr", "quadrupole_coupling_size_MHz": 3.11, "highest_NQR_line_MHz": 0.934}, "V": {"Vzz_1e21_V_per_m2": 0.078, "asymmetry": 0.0, "Vzz_axis": "along c (towards a neighbouring O)", "isotope": "51V", "quadrupole_coupling_size_MHz": 0.098, "highest_NQR_line_MHz": 0.021}, "O1": {"Vzz_1e21_V_per_m2": 0.44, "asymmetry": 0.0, "isotope": "17O", "quadrupole_coupling_size_MHz": 0.275, "highest_NQR_line_MHz": 0.083}, "O2": {"Vzz_1e21_V_per_m2": 2.45, "asymmetry": 0.87, "isotope": "17O", "quadrupole_coupling_size_MHz": 1.52, "highest_NQR_line_MHz": 0.41}}}, "structure": {"cell": {"a": 5.43, "c": 9.097}, "sites": [["K", "2d", "1/3", "2/3", 0.3366], ["Zr", "1a", 0, 0, 0], ["V", "2d", "1/3", "2/3", 0.8091], ["O", "2d", "1/3", "2/3", 0.6272], ["O", "6g", 0.061, 0.3395, 0.8661]], "relaxed_in": "r²SCAN", "starting_structure": "a calculated one, made by putting other elements into a structure from the Materials Project or the Crystallography Open Database and relaxing it with the learned potential PET-OMat"}, "ground_state": {"method": "r²SCAN", "program": "dft", "energy_above_hull_meV_per_atom": 13, "magnetic_order": "none"}, "notes_on_the_results": {"notes": ["By Löwdin's projections, V's d orbitals hold 3.29 electrons, and dxy + dx²−y² − (dxz + dyz)/2 − dz² is −0.10, with z along the axis of Vzz. These counts move charge from anions to cations, so they compare only between sites with like neighbours, and to about 0.03 electron. A positive imbalance makes Vzz more positive, but uneven p orbitals, which aren't counted, often outweigh it.", "Where the asymmetry is near 1, Vzz's sign and axis say little."]}, "run_times": {"this_property": ["r²SCAN single point with electric field gradients (13 atoms, 196 k-points): 20 s on 4 vCPUs (Intel Xeon).", "r²SCAN single point (13 atoms, 196 k-points): 23 s on 4 vCPUs (Intel Xeon).", "Together these used 2.9 vCPU-minutes."]}}